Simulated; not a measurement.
{"formula": "YAg2F6", "space_group": "Immm", "property": "band gap", "method": {"name": "HSE06, without phonons or spin–orbit coupling", "program": "dft", "known_error": "In our tests HSE06 and r²SCAN disagreed on which magnets are half-metals, as on Co₂MnSi and Co₂FeSi, and we have no test of one spin's gap against measurement."}, "notes": ["HSE06 exaggerates a metal's splitting of the spins, and can make a half-metal of one that really has no such gap, or no moments.", "The calculation keeps the crystal's symmetry, so it could miss a gap that needs orbitals or charges to order, or atoms to pair.", "The remaining notes are on the crystal's structure and ground state.", "Without a U, r²SCAN can turn an insulating oxide or halide with moments into a metal.", "r²SCAN can give a metal moments that are too large, or that the real one lacks, and can choose the wrong order."], "caution": "The crystal's structure or ground state is in some doubt; see the notes after the results.", "values": {"band_gap_eV": 0.0, "gap_of_one_spin_eV": 5.28, "sizes_of_the_largest_moments_within_atomic_spheres_μB": {"Ag": 0.35}}, "structure": {"cell": {"a": 3.736, "b": 5.462, "c": 12.158}, "sites": [["Ag", "4i", 0, 0, 0.3307], ["Y", "2a", 0, 0, 0], ["F", "4h", 0, 0.2712, 0.5], ["F", "8l", 0, 0.2491, 0.1539]], "relaxed_in": "r²SCAN", "starting_structure": "a calculated one from the Alexandria database"}, "ground_state": {"method": "r²SCAN", "program": "dft", "energy_above_hull_meV_per_atom": 47, "band_gap_eV": 0.0, "magnetic_order": "ferromagnetic", "kind_of_order_is_decided_in_this_method": false}, "notes_on_the_results": {"notes": ["It is a half-metal in HSE06: the majority spin has a gap of 5.28 eV, with the Fermi level about 1.3 eV above the gap's lower edge.", "In r²SCAN it is a half-metal too.", "The remaining notes are on the crystal's structure and ground state.", "The magnetic order is undecided, since the lowest states are too close to rank with confidence."]}, "run_times": {"this_property": ["HSE06 single point with band energies, 2 runs (9 atoms, 135 k-points, bands at 12 k-points, spin-polarised): 35 to 40 s each on 16 vCPUs (AMD EPYC).", "PBEsol+U single point, 2 runs (9 atoms, 32 k-points, spin-polarised): 6 s each on 4 vCPUs (AMD EPYC).", "PBEsol+U search for the lowest filling of the orbitals (9 atoms, 32 k-points, spin-polarised, light settings): 3 s on 4 vCPUs (AMD EPYC).", "Together these used 21 vCPU-minutes."]}}